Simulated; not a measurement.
{"material": "amorphous Hf₈₁Si₁₉ oxynitride with 36% N", "family": "amorphous high-κ oxides", "design": {"base": "Hf", "second": "Si", "second_percent": 19, "third": null, "third_percent": 0, "fourth": null, "fourth_percent": 0, "nitrogen": 36}, "nominal_atomic_percent": {"Hf": 30.06, "N": 22.64, "O": 40.25, "Si": 7.05}, "method": "One cell of this glass, which learned potentials quenched from the melt and DFT then relaxed. One cell's values scatter about the glass's. Springs kept the hot anions from pairing. So fast a quench leaves more disorder than a real glass has, and the composition may really crystallise or unmix. VASP then calculated the cells in r²SCAN+rVV10 at one k-point, without spin. A cell counts as relaxed if no force is over 0.15 eV/Å. A learned potential proposes how the ions follow a strain or a field, and directions in which it slides are pinned. That can leave one cell's modulus a fifth too high. The moduli are Voigt's averages, an upper bound. Neighbours are counted within 1.32 times the cation's usual distance to its three nearest anions, and their means are over the cations. The mean bond length averages each kind of bond's median. The formation energy is from the elements' crystals and molecules, whose runs had their own cutoff and k-meshes, with no correction. The electrons' responses are plain r²SCAN's. The spectrum is of independent electrons on a finer mesh, with the empty bands raised by HSE06's shift. Tauc's line is fitted where α is 30,000 to 200,000 per cm, and no gap is given where it ends well below the cells' lowest transitions. The index is at 633 nm, from ε∞ in a finite field, with that spectrum's dispersion.", "check_against_measurements": {"summary": "Against measurements on dense films and bulk glasses of oxides and oxynitrides, this method's mean error, and its root-mean-square error in a change, were: density 1% low and 5% (45 cases); Young's modulus 18% low and 21% (29 cases); index 1% high and 3% (34 cases); dielectric constant κ 3% low and 37% (76 cases); Tauc gap 13% low and 23% (31 cases, and 1 with no value). Over amorphous materials of all sorts, they were 1% high and 2% for 50 bond lengths, and 1% high and 13% for 53 coordination numbers. No formation energy or thermal conductivity was compared.", "properties": {"density": {"bar": "met", "least_change_taken_as_resolved": "12%"}, "Young's modulus": {"bar": "missed, with an error in a change of 21% (23% among films), against a bar of 11% and 64% for predicting no change", "least_change_taken_as_resolved": "26%"}, "refractive index": {"bar": "missed, with an error in a change of 4.1% among films, against a bar of 3.5% and 19% for predicting no change", "least_change_taken_as_resolved": "7%"}, "dielectric constant κ": {"bar": "missed, with an error in a change of 37% (45% among films), against a bar of 15% and 90% for predicting no change", "least_change_taken_as_resolved": "57%"}, "Tauc gap": {"bar": "missed, with an error in a change of 23%, against a bar of 9% and 39% for predicting no change", "least_change_taken_as_resolved": "26%"}, "mean bond length": {"bar": "missed, with an error in a change of 2.7% among films, against a bar of 2% and 22% for predicting no change", "least_change_taken_as_resolved": "4%"}, "mean coordination number": {"bar": "missed, with an error in a change of 13% (15% among films), against a bar of 10% and 69% for predicting no change", "least_change_taken_as_resolved": "17%"}}}, "atoms_in_the_cell": {"Hf": 29, "N": 22, "O": 39, "Si": 7}, "density_g_per_cm3": 8.286, "youngs_modulus_gpa": 115.05, "mean_coordination": 5.556, "mean_bond_length_angstrom": 2.066, "formation_energy_ev_per_atom": -2.776, "static_dielectric_constant": 18.507, "refractive_index": 2.224, "tauc_gap_ev": 3.259, "bulk_modulus_gpa": 99.126, "shear_modulus_gpa": 44.028, "electronic_dielectric_constant": 4.701, "hse06_gap_between_levels_at_gamma_ev": 3.456, "failures": [], "structure_from_the_learned_potential": {"cubic_cell_side_angstrom": 10.837, "positions_angstrom": {"Hf": [[1.83, 7.37, 9.313], [0.58, 2.292, 8.528], [8.586, 3.52, 5.858], [10.755, 1.134, 5.168], [10.594, 8.976, 7.433], [7.66, 5.242, 1.282], [8.942, 10.016, 1.98], [1.278, 4.387, 10.779], [2.742, 3.213, 5.272], [8.374, 1.129, 7.893], [8.032, 2.712, 2.782], [7.525, 10.239, 4.612], [3.421, 8.514, 1.722], [9.103, 7.202, 5.207], [7.354, 8.61, 7.548], [0.708, 10.111, 10.695], [2.616, 10.624, 7.24], [3.361, 5.985, 3.741], [0.304, 6.969, 1.741], [9.885, 5.481, 7.822], [4.917, 8.082, 5.802], [9.043, 7.629, 10.142], [10.576, 4.728, 3.775], [1.833, 8.68, 4.571], [6.651, 5.71, 8.92], [3.537, 0.401, 3.836], [3.864, 2.889, 8.111], [4.473, 3.216, 1.843], [5.724, 4.65, 6.242]], "N": [[4.662, 2.594, 6.056], [5.949, 5.338, 10.832], [5.511, 8.564, 1.194], [10.708, 8.759, 9.511], [2.005, 7.382, 2.925], [2.921, 7.171, 5.581], [9.709, 5.233, 5.691], [2.532, 9.911, 2.881], [8.729, 3.11, 0.927], [1.636, 4.942, 4.897], [7.658, 4.479, 7.338], [8.813, 10.085, 7.548], [0.696, 6.35, 10.635], [5.457, 9.582, 7.355], [6.82, 3.355, 4.763], [7.246, 8.334, 5.509], [7.616, 8.935, 3.022], [3.373, 9.896, 5.485], [9.145, 7.395, 7.445], [9.986, 2.147, 6.826], [1.073, 6.29, 7.633], [7.004, 7.826, 9.52]], "O": [[3.229, 4.646, 6.816], [8.614, 5.698, 9.577], [8.656, 4.67, 3.034], [10.808, 8.266, 5.444], [2.313, 3.295, 9.239], [10.151, 6.697, 3.504], [5.598, 10.184, 10.02], [3.583, 6.53, 9.899], [7.437, 1.236, 5.98], [6.351, 3.547, 2.047], [0.773, 10.539, 6.316], [1.86, 1.602, 4.358], [0.729, 4.819, 1.974], [8.026, 9.42, 0.264], [10.786, 4.136, 9.056], [9.86, 2.712, 4.102], [6.485, 1.2, 8.497], [9.052, 6.76, 1.078], [2.007, 8.916, 7.931], [3.639, 3.893, 3.498], [2.082, 2.061, 6.974], [9.512, 1.69, 9.465], [4.102, 1.394, 2.133], [10.078, 0.553, 0.834], [6.715, 6.441, 2.551], [9.558, 10.599, 4.365], [3.994, 0.813, 8.471], [2.341, 8.918, 0.06], [5.264, 4.214, 8.344], [10.662, 8.977, 1.513], [0.522, 2.532, 0.116], [4.001, 6.339, 1.739], [1.22, 0.447, 9.118], [3.4, 4.295, 0.46], [5.061, 5.923, 4.867], [5.668, 0.591, 4.406], [7.881, 0.732, 2.773], [5.804, 6.668, 7.233], [4.935, 8.216, 3.663]], "Si": [[4.34, 5.72, 0.245], [6.054, 1.931, 5.312], [2.092, 5.857, 6.359], [6.433, 8.967, 10.692], [5.43, 10.797, 8.528], [6.261, 7.982, 2.626], [9.784, 2.079, 0.224]]}}, "structure_relaxed_by_dft": {"cubic_cell_side_angstrom": 10.811, "positions_angstrom": {"Hf": [[1.818, 7.365, 9.28], [0.591, 2.269, 8.502], [8.562, 3.499, 5.855], [10.749, 1.114, 5.141], [10.567, 8.992, 7.429], [7.664, 5.22, 1.246], [8.936, 9.981, 2.005], [1.244, 4.376, 10.733], [2.742, 3.202, 5.238], [8.347, 1.14, 7.879], [8.031, 2.711, 2.783], [7.51, 10.236, 4.622], [3.419, 8.483, 1.711], [9.081, 7.169, 5.196], [7.303, 8.587, 7.542], [0.729, 10.102, 10.691], [2.654, 10.591, 7.222], [3.35, 5.976, 3.727], [0.288, 6.949, 1.737], [9.837, 5.458, 7.833], [4.877, 8.071, 5.769], [9.051, 7.615, 10.125], [10.557, 4.706, 3.764], [1.801, 8.676, 4.572], [6.618, 5.703, 8.914], [3.522, 0.403, 3.798], [3.852, 2.885, 8.088], [4.489, 3.221, 1.825], [5.69, 4.661, 6.233]], "N": [[4.653, 2.591, 6.046], [5.912, 5.277, 0.007], [5.501, 8.539, 1.182], [10.71, 8.754, 9.496], [1.994, 7.376, 2.918], [2.9, 7.16, 5.564], [9.697, 5.224, 5.693], [2.499, 9.903, 2.833], [8.729, 3.12, 0.92], [1.625, 4.92, 4.893], [7.638, 4.492, 7.322], [8.772, 10.068, 7.531], [0.62, 6.342, 10.577], [5.412, 9.598, 7.346], [6.802, 3.372, 4.75], [7.21, 8.312, 5.498], [7.563, 8.933, 3.025], [3.377, 9.855, 5.441], [9.114, 7.388, 7.485], [9.975, 2.117, 6.808], [1.067, 6.239, 7.629], [6.98, 7.795, 9.515]], "O": [[3.259, 4.638, 6.773], [8.559, 5.66, 9.612], [8.649, 4.666, 3.016], [10.775, 8.222, 5.465], [2.293, 3.318, 9.192], [10.127, 6.678, 3.509], [5.662, 10.215, 10.008], [3.55, 6.497, 9.875], [7.442, 1.264, 5.953], [6.361, 3.538, 2.052], [0.811, 10.482, 6.253], [1.852, 1.596, 4.327], [0.735, 4.811, 1.955], [8.035, 9.385, 0.275], [10.712, 4.093, 9.056], [9.838, 2.701, 4.106], [6.441, 1.271, 8.438], [9.02, 6.771, 1.105], [2.024, 8.879, 7.885], [3.662, 3.881, 3.496], [2.089, 2.041, 6.949], [9.486, 1.669, 9.442], [4.127, 1.396, 2.108], [10.04, 0.54, 0.836], [6.699, 6.406, 2.535], [9.557, 10.536, 4.352], [3.965, 0.825, 8.506], [2.354, 8.892, 0.038], [5.248, 4.209, 8.325], [10.652, 8.955, 1.505], [0.547, 2.488, 0.105], [3.974, 6.313, 1.728], [1.212, 0.41, 9.054], [3.36, 4.264, 0.465], [5.051, 5.93, 4.855], [5.663, 0.589, 4.395], [7.895, 0.732, 2.813], [5.776, 6.669, 7.23], [4.883, 8.17, 3.627]], "Si": [[4.307, 5.678, 0.242], [6.04, 1.941, 5.289], [2.084, 5.84, 6.343], [6.442, 8.953, 10.673], [5.419, 0.002, 8.521], [6.244, 7.945, 2.615], [9.769, 2.065, 0.22]]}}, "run_times": ["melt and quench on the learned potential PET-MAD-S 1.6 (with VASP's single points, to correct its pressure), 6 runs (97 atoms): 3,283 to 7,360 s each on 4 vCPUs (AMD EPYC, Intel Xeon).", "r²SCAN+rVV10 relaxation in VASP, 6 runs (97 atoms): 333 to 913 s each on 16 vCPUs (AMD EPYC, Intel Xeon).", "r²SCAN response to a field in VASP, 4 runs (97 atoms): 1,292 to 2,498 s each on 16 vCPUs (AMD EPYC, Intel Xeon).", "r²SCAN+rVV10 force constants in VASP, 4 runs (97 atoms): 396 to 633 s each on 16 vCPUs (AMD EPYC).", "r²SCAN+rVV10 elastic constants in VASP, 6 runs (97 atoms): 822 to 1,423 s each on 16 vCPUs (AMD EPYC).", "HSE06 levels in VASP, 4 runs (97 atoms): 200 to 269 s each on 16 vCPUs (AMD EPYC).", "r²SCAN optical spectrum in VASP, 4 runs (97 atoms): 669 to 1,073 s each on 16 vCPUs (AMD EPYC, Intel Xeon)."]}